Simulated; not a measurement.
{"formula": "CaFe3Si4O12", "space_group": "C2", "property": "relaxed structure and formation energy", "method": {"name": "r²SCAN+U (U = 2.5 eV on Fe)", "program": "dft", "known_error": "On oxides and halides with a U in our tests, it missed measured formation enthalpies by 0.03 eV per atom and volumes by 1% on average. Its competing phases and elements may have used one too. Put on one zero, their energies agreed within 0.13 meV per atom in nine of ten, but about one magnetic run in fifty ended in another state."}, "notes": ["A learned potential took the relaxation's first steps, and DFT finished it. No distortion of lower symmetry was looked for, except any that an order of spins or orbitals brings, so the crystal may be unstable against one.", "The hull is built from a list of measured and predicted phases of these elements, in the same method. Most of those were relaxed by a learned potential and then loosely by DFT, which in a few left the potential's cell as it was.", "The energies of the metals with a U, and of O₂, F₂ and Cl₂, each have a shift that is fitted to measured formation enthalpies.", "A label such as Fe1 counts that element's sites, in the structure's order.", "The formation energy is relative to fcc Ca, Fe's fitted energy, diamond Si and O₂'s fitted energy.", "Our list of phases has no other structure of this formula, so none was compared.", "Its gap is called direct or indirect in the zone of the magnetic cell, which is twice as large as the crystal's primitive cell and folds its bands.", "In our tests on oxides, the gap in r²SCAN with a U missed measured ones by 0.5 eV on average, and was about as often too wide as too narrow.", "r²SCAN+U can choose the wrong magnetic order, or give one to a crystal that really has none."], "caution": "Some of these results are doubtful; see the notes after them.", "values": {"formation_energy_eV_per_atom": -2.697, "energy_above_hull_meV_per_atom": 7, "band_gap_eV": 2.57, "gap_is_direct": true, "least_direct_gap_eV": 2.57, "density_g_per_cm3": 3.8, "volume_Å3_per_atom": 11.19, "magnetic_order": "antiferromagnetic", "kind_of_order_is_decided_in_this_method": true, "net_moment_μB_per_formula_unit": 0.0, "dimensions_of_bonding": 3, "is_polar": true, "nearest_neighbours_Å": {"Si–O": 1.59, "Fe–O": 2.02, "Ca–O": 2.28}, "neighbours": {"Ca": "8 O at 2.28 to 2.66 Å", "Fe1 and Fe3": "6 O at 2.07 to 2.19 Å [FeO₆ octahedron, angles 80 to 97°]", "Fe2": "4 O (2 at 2.02 and 2 at 2.11 Å) [FeO₄, with angles of 83, 89, 93 and 178°]", "Si1 and Si2": "4 O at 1.59 to 1.68 Å [SiO₄ tetrahedron, angles 104 to 118°]", "O1": "1 Si at 1.61 Å and 2 Fe at 2.02 and 2.16 Å", "O2": "1 Si at 1.62 Å and 3 Fe (1 at 2.11, 1 at 2.12 and 1 at 2.18 Å)", "O3": "1 Si at 1.61 Å, 2 Fe at 2.15 and 2.19 Å and 1 Ca at 2.35 Å", "O4": "1 Si at 1.59 Å, 1 Fe at 2.07 Å and 1 Ca at 2.28 Å", "O5 and O6": "2 Si at 1.65 to 1.68 Å (135 to 138° apart) and 1 Ca at 2.59 to 2.66 Å"}, "shortest_distances_of_other_pairs_Å": {"Ca–Si": 3.04, "Fe–Fe": 3.05, "Si–Si": 3.06, "Fe–Si": 3.15, "Ca–Fe": 3.2}, "lowest_mixture_of_other_formulas": [{"formula": "CaFeSi2O6", "space_group": "C2/c", "share_of_atoms": 0.5, "formation_energy_eV_per_atom": -2.93, "structure_is_from": "the Materials Project"}, {"formula": "Fe2SiO4", "space_group": "Pnma", "share_of_atoms": 0.35, "formation_energy_eV_per_atom": -2.203, "structure_is_from": "the Materials Project"}, {"formula": "SiO2", "space_group": "P3_221", "share_of_atoms": 0.15, "formation_energy_eV_per_atom": -3.12, "structure_is_from": "the Materials Project"}], "energy_above_that_mixture_meV_per_atom": 7}, "structure": {"cell": {"a": 9.795, "b": 9.069, "c": 5.246, "beta": 106.13}, "sites": [["Ca", "2a", 0, 0.0016, 0], ["Fe", "2a", 0, 0.6129, 0], ["Fe", "2b", 0, 0.4415, 0.5], ["Fe", "2b", 0, 0.7994, 0.5], ["Si", "4c", 0.2042, 0.2898, 1.0015], ["Si", "4c", 0.2087, 0.1099, 0.51], ["O", "4c", 0.1185, 0.4378, 0.8825], ["O", "4c", 0.1195, 0.615, 0.4034], ["O", "4c", 0.1249, 0.7958, 0.9086], ["O", "4c", 0.138, 0.954, 0.4193], ["O", "4c", 0.1473, 0.221, 0.2477], ["O", "4c", 0.1507, 0.1669, 0.7597]], "relaxed_in": "r²SCAN+U (U = 2.5 eV on Fe)", "before_relaxation": {"source": "a calculated one from the Materials Project", "space_group": "C2", "cell": {"a": 9.94, "b": 9.184, "c": 5.324, "beta": 106.69}, "sites": [["Ca", "2a", 0, 0, 0], ["Fe", "2a", 0, 0.6105, 0], ["Fe", "2b", 0, 0.4442, 0.5], ["Fe", "2b", 0, 0.8016, 0.5], ["Si", "4c", 0.205, 0.2888, 0.9994], ["Si", "4c", 0.2094, 0.1099, 0.5083], ["O", "4c", 0.1186, 0.4365, 0.8837], ["O", "4c", 0.1191, 0.6157, 0.4018], ["O", "4c", 0.1243, 0.7956, 0.908], ["O", "4c", 0.1387, 0.9541, 0.419], ["O", "4c", 0.1485, 0.218, 0.2423], ["O", "4c", 0.1511, 0.1686, 0.7541]]}}, "notes_on_the_results": {"notes": ["Through its 8 O, Ca shares edges with 3 Fe and 4 Si, and corners with 4 Si. Through its 6 O, Fe1 shares edges with 1 Ca and 4 Fe, and corners with 6 Si. Through its 4 O, Fe2 shares edges with 3 Fe, and corners with 4 Si. Through its 6 O, Fe3 shares edges with 2 Ca and 3 Fe, and corners with 6 Si. Through its 4 O, each Si shares an edge with 1 Ca, and corners with 1 Ca, 4 Fe and 2 Si (Si–O–Si 135 to 138°).", "Occupations of the d shells' natural orbitals, out of 1 for each spin, with U = 2.5 eV on Fe: Fe1, majority 1.00 × 3, 0.99 × 2 and minority 0.98, 0.09 × 2, 0.03 × 2; Fe2, majority 1.00 × 3, 0.99, 0.98 and minority 0.99, 0.13, 0.05, 0.04 × 2; Fe3, majority 1.00 × 3, 0.99 × 2 and minority 0.99, 0.10, 0.09, 0.03 × 2.", "The electrons with a U may settle in several states, and this is the lowest that a search found in this cell."]}, "run_times": {"relaxation_and_ground_state": ["The learned potential PET-OMat, first guess at the structure, which DFT may not use (20 atoms): 10 s on 4 vCPUs (Intel Xeon).", "r²SCAN+U single point, 13 runs: from 15 s (20 atoms, 45 k-points, light settings) to 54 s (20 atoms, 45 k-points, spin-polarised) on 4 vCPUs (AMD EPYC), summing to 5.2 min.", "r²SCAN+U single point, 19 runs (spin-polarised): from 14 s (20 atoms, 64 k-points, light settings) to 73 s (40 atoms, 84 k-points) on 16 vCPUs (AMD EPYC), summing to 8.0 min.", "r²SCAN+U search for the lowest filling of the orbitals, 2 runs (spin-polarised, light settings): 39 s (40 atoms, 6 k-points) and 79 s (20 atoms, 12 k-points) on 4 vCPUs (AMD EPYC).", "r²SCAN+U relaxation (20 atoms, 45 k-points, spin-polarised, 7 steps): 25 s on 16 vCPUs (AMD EPYC).", "r²SCAN+U single point with band energies, 2 runs (40 atoms, 84 k-points, spin-polarised): 83 s (bands at 25 k-points) and 2.4 min (bands at 81 k-points) on 16 vCPUs (AMD EPYC).", "Together these used 3.7 vCPU-hours."]}}